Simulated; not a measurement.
{"formula": "Mg2VBr6", "space_group": "C2/m", "property": "electric field gradients and quadrupole couplings", "method": {"name": "r²SCAN+U+rVV10 (U = 1 eV on V)", "program": "dft", "known_error": "In our tests on 74 crystals, none a known magnet or with a U, 83 quadrupole couplings lay typically 10% from the measured ones, but small ones can be far off, and in four salts with nearly degenerate d orbitals Fe's Mössbauer splittings were mostly 1.6 to 3 times too large."}, "notes": ["The gradients are for atoms at rest. Vzz is the tensor's principal value of largest size. A coupling is the size of eQVzz/h, for the isotope's tabulated quadrupole moment Q (Stone, IAEA, INDC(NDS)-0833, 2021). A site's number counts its element's sites in the structure's order.", "The gradients are those of the magnetic state, whose order, uneven filling of the orbitals or slight distortion can give a site a gradient or an asymmetry that the structure's symmetry forbids. Where it makes a site's atoms differ, the largest is given. An NQR line leaves out the hyperfine field of that order, which would split it.", "The remaining notes are on the crystal's structure and ground state.", "In our tests on five chlorides and bromides, the gap in r²SCAN with a U was up to 1.5 eV too narrow.", "r²SCAN+U+rVV10 can choose the wrong magnetic order, or give one to a crystal that really has none."], "caution": "Some of these results are doubtful; see the notes after them.", "structure": {"cell": {"a": 16.679, "b": 3.806, "c": 7.66, "beta": 103.52}, "sites": [["Mg", "4i", 0.3336, 0, 0.6671], ["V", "2a", 0, 0, 0], ["Br", "4i", 0.1634, 0, 0.0879], ["Br", "4i", 0.1689, 0, 0.5779], ["Br", "4i", 0.498, 0, 0.7573]], "relaxed_in": "r²SCAN+U+rVV10 (U = 1 eV on V)", "starting_structure": "a calculated one from the Alexandria database"}, "values": {"sites": {"Mg": {"Vzz_1e21_V_per_m2": 0.107, "asymmetry": 0.05, "isotope": "25Mg", "quadrupole_coupling_size_MHz": 0.514, "highest_NQR_line_MHz": 0.154}, "V": {"Vzz_1e21_V_per_m2": -0.185, "asymmetry": 0.48, "isotope": "51V", "quadrupole_coupling_size_MHz": 0.233, "highest_NQR_line_MHz": 0.049}, "Br1": {"Vzz_1e21_V_per_m2": 3.64, "asymmetry": 0.98, "isotope": "79Br", "quadrupole_coupling_size_MHz": 27.2, "highest_NQR_line_MHz": 15.6}, "Br2": {"Vzz_1e21_V_per_m2": -3.06, "asymmetry": 0.19, "Vzz_axis": "at 56° to its shortest bond (to Mg)", "isotope": "79Br", "quadrupole_coupling_size_MHz": 22.9, "highest_NQR_line_MHz": 11.5}, "Br3": {"Vzz_1e21_V_per_m2": -4.2, "asymmetry": 0.54, "Vzz_axis": "at 69° to its shortest bond (to V)", "isotope": "79Br", "quadrupole_coupling_size_MHz": 31.3, "highest_NQR_line_MHz": 16.4}}}, "ground_state": {"method": "r²SCAN+U+rVV10", "program": "dft", "energy_above_hull_meV_per_atom": 0, "magnetic_order": "antiferromagnetic"}, "notes_on_the_results": {"notes": ["By Löwdin's projections, Br1's p orbital along the axis of Vzz holds 1.83 electrons, and the two across it 1.89 each on average; Br2's p orbital along the axis of Vzz holds 1.91 electrons, and the two across it 1.89 each on average; Br3's p orbital along the axis of Vzz holds 1.89 electrons, and the two across it 1.83 each on average. These counts move charge from anions to cations, so they compare only between sites with like neighbours, and to about 0.03 electron. In our tests an imbalance of under 0.2 electron followed the gradient poorly.", "Where the asymmetry is near 1, Vzz's sign and axis say little."]}, "run_times": {"this_property": ["r²SCAN+U+rVV10 single point with electric field gradients (18 atoms, 96 k-points, spin-polarised): 29 s on 16 vCPUs (Intel Xeon).", "r²SCAN+U+rVV10 single point (18 atoms, 96 k-points, spin-polarised): 23 s on 16 vCPUs (AMD EPYC).", "Together these used 14 vCPU-minutes."]}}